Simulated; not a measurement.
{"formula": "AuGa", "space_group": "Cmcm", "property": "Mössbauer parameters", "of": {"nucleus": "197Au"}, "method": {"name": "r²SCAN", "program": "dft", "known_error": "Those of linear gold(I) were 11 to 38% too small, and those of square-planar gold(III) up to 1.9 mm/s off, most of all where the measured one is near zero."}, "notes": ["Spin–orbit coupling is left out, which can move the gradients at and beside Au. In our tests it moved some heavy elements' by next to nothing, and Bi's in Bi₂Se₃ by over half.", "The line was fitted to shifts from −1.47 to +2.45 mm/s, so one outside that range may be further off."], "values": {"sites": {"Au": {"isomer_shift_mm_per_s": null, "quadrupole_splitting_mm_per_s": 2.87, "Vzz_1e21_V_per_m2": 25.9, "asymmetry": 0.51, "Vzz_axis": "along a"}}}, "structure": {"cell": {"a": 3.23, "b": 9.33, "c": 4.93}, "sites": [["Au", "4c", 0, 0.0877, 0.25], ["Ga", "4c", 0, 0.809, 0.25]], "relaxed_in": "r²SCAN", "starting_structure": "a calculated one from the Alexandria database"}, "ground_state": {"method": "r²SCAN", "program": "dft", "energy_above_hull_meV_per_atom": 34, "magnetic_order": "none"}, "notes_on_the_results": {"notes": ["The parameters are for atoms at rest. Velocities are for the γ ray of 77.3 keV. The splitting has the sign of eQVzz, for the ground level's tabulated quadrupole moment Q of +547 mb (Stone, IAEA, INDC(NDS)-0833, 2021).", "At Au the isomer shift comes out as +3.18 mm/s.", "By Löwdin's projections in the DFT code, Au's d orbitals hold 9.60 electrons, and dxy + dx²−y² − (dxz + dyz)/2 − dz² is −0.10, with z along the axis of Vzz. These counts move charge from anions to cations, so they compare only between sites with like neighbours, and to about 0.03 electron. A positive imbalance makes Vzz more positive, but uneven p orbitals, which aren't counted, often outweigh it.", "The isomer shift is against a source in Pt, from the density at the nucleus by a straight line that is fitted to the measured shifts of 12 sites. It misses those by nearly a fifth of their range, so the shift isn't given as a value.", "The remaining notes are on the crystal's structure and ground state.", "The crystal's relaxation began in space group P2_1/m with 4 atoms in the primitive cell, and ended within 0.03 Å of the higher symmetry of space group Cmcm.", "The crystal lies 34 meV per atom above another structure of this formula, a measured one (COD 9008926) in space group Pnma."]}, "run_times": {"this_property": ["r²SCAN single point with electric field gradients (4 atoms, 13,440 k-points): 88 s on 16 vCPUs (Intel Xeon).", "r²SCAN single point with electric field gradients on a coarser k-mesh as a check (4 atoms, 5,184 k-points): 62 s on 4 vCPUs (Intel Xeon).", "r²SCAN single point (4 atoms, 2,940 k-points): 12 s on 16 vCPUs (Intel Xeon).", "Together these used 31 vCPU-minutes."]}}